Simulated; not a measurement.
{"what": "The least recoil energy that knocks ZnF off a surface, as in sputtering and in the ion step of plasma atomic layer etching", "surface": "bare amorphous InGaZnO₄, then modified (O replaced by 2 F: 9 in the cell, or 7.7 per nm²)", "kick": "It's given to the group ZnF, led by its Zn, with ligands that it shared with its neighbours, along the outward normal. All its atoms get the same velocity, whereas a real collision usually hits one. Of a recoil of the Zn alone, only 77% would be the motion of the group as a whole, so its threshold could be quite different.", "series": "Other records change the material, its ending, the modifier, its coverage, the kicked atoms or the angle.", "method": "Born–Oppenheimer molecular dynamics in plane-wave PAW DFT, with r²SCAN in VASP, a cutoff of 400 eV and no dipole correction. It has Γ alone, Gaussian smearing of 0.08 eV, whose free energy it follows, and the PAW files F, Ga_d, H, In_d, O and Zn.", "search": "The kicked atoms are given one common velocity, and the rest start still, at 0 K. Velocity Verlet moves them on VASP's forces, with no thermostat and a time step that keeps each move under about 0.1 Å. As bonds stretch, the electrons are solved again from spin-polarised starts, and a lower state is taken. A trial near the threshold then goes back to about where that state became the lower. The energy that it still gains is added to the outward motion of the kicked atoms and their ligands. A trial ends once the leading atom has turned back, or has come clear, with whatever it carries, by 2.5 Å more than the covalent radii's sum and at least 4 Å, or by 0.8 Å less once it's over the whole slab and pulled by under 0.2 eV/Å. One that does neither in 1.6 ps or 700 steps, or that nears the slab's next image, counts as not leaving. One that is clear counts as leaving if it has energy to spare. That is its kinetic energy along the normal, less the binding that remains and the numerical drift of the total energy, of which a hot molecule, or one with atoms that weren't kicked, is charged only its rise's share. The binding comes from the slab and the fragment calculated apart, each neutral and as it stands. Kicks are tried until one that takes it off and one that doesn't lie within 6%. That assumes that a stronger kick never does less, which can fail where the atom runs into others or can take them with it. Where that seemed likely, a weaker kick was tried too.", "limits": "This is one site and one direction, and counts only the first flight. What leaves is taken to be neutral, and the electrons stay in their lowest state that was found. Their total spin is free to change, which a real flight may be too quick for, and would then cost more. There are no vibrations, which would spread the threshold, and no spin–orbit coupling, which would lower it for a heavy open-shell atom. It isn't the ion energy at which sputtering begins, since an ion passes on only part of its energy, and that has to be turned outwards.", "check_against_measurements": "Three thresholds in r²SCAN were checked against electron-beam damage. A threshold's largest part is the energy to free an atom, which was checked by 24 elements' cohesive energies, without zero-point or spin–orbit terms. In r²SCAN those are a mean of 0.36 eV (6%) off, and the differences between elements 0.51 eV (25%), of which 94% have the right sign. The three thresholds meet the marks that were set beforehand, and those differences miss theirs, of 20%. Neither check has a surface of this sort, so it's unchecked.", "slab": "Ga₁₂In₁₂Zn₁₂F₁₈H₆O₄₂, over 116 Å². The slab was cut from a glass that the learned potential PET-MAD-S 1.6 quenched from the melt, and that r²SCAN+rVV10 relaxed to zero stress. Its lower part is held, and carries three split water molecules. That potential placed the water, and annealed the slab, and r²SCAN+rVV10 then chose among several forms. Of the surface before its modification: This is one patch of 1.2 nm² of one glass, whose sites differ from each other and from other patches'. The modified layer is the lowest, in r²SCAN+rVV10 in our DFT code, of those that learned potentials proposed after 13,650 trial structures. A plasma leaves a layer that is less ordered, and often thicker. Its lattice is r²SCAN+rVV10's, from our DFT code. Its free atoms were relaxed in r²SCAN in VASP, to a largest force of 0.03 eV/Å.", "threshold_in_r²SCAN": {"eV": 6.9, "between_eV": [6.742, 7.113], "found": "where the spare energy vanishes, by interpolation", "the_Zn_leaves_just_above_it_as": "ZnF₂"}, "the_kicked_atoms": {"about": "In r²SCAN, before the kick. Bonds are judged by distance, up to 1.25 times the covalent radii's sum, but none is counted between a compound's cations, and only one for an H on a non-metal. Bader's charges scatter by about 0.1 e between like atoms.", "kicked_mass_Da": 84.4, "depth_of_the_Zn_under_the_highest_atom_Å": 1.01, "bonds_to_the_rest_Å": {"Zn–O": [1.98], "Zn–F": [2.01, 2.03, 2.16], "F–Ga": [1.88]}, "bonds_within_the_group_Å": {"Zn–F": [1.98]}, "in_the_way": "Going straight, a kicked Zn would pass 1.79 Å from F 96. They're 2.01 Å apart at rest, and their covalent radii sum to 1.79. That atom is carried off too.", "Bader_charges_e": {"the_kicked_Zn": 1.49, "the_whole_group": 0.74, "mean_of_the_atoms_that_hold_it": {"F": -0.74, "Ga": 2.02, "O": -1.25}}, "the_slab's_gap_on_these_k_points_eV": 2.06}, "frozen_removal_energy": {"about": "The energy to take the kicked atoms far away with every atom frozen, theirs and the slab's, as single points on the r²SCAN structure. The slab and the free atoms are each neutral, and each the lowest that a few starting spins led to. The other methods start from r²SCAN's electronic states, and only rVV10 has long-range dispersion. Nothing relaxes, so it's more than a desorption energy.", "eV": {"r²SCAN": 8.88, "r²SCAN+rVV10": 9.17, "PBEsol": 8.35, "RPBE": 6.58, "HSE06": 8.65}, "the_methods": "agree that it costs energy", "spread_eV": 2.58, "spread_%_of_r²SCAN's": 29.1, "moments_in_r²SCAN_μB": {"free ZnF": 1, "the slab that is left": 1.0}}, "trials_in_r²SCAN": [{"kick_eV": 6.742, "outcome": "ZnF₂ comes clear, but would fall back", "after_fs": 272, "steps_calculated": 95, "highest_rise_of_the_group's_centre_Å": 4.62, "binding_that_remains_eV": 0.23, "spare_eV": -0.1, "drift_of_the_total_energy_%_of_the_kick": 3.7}, {"kick_eV": 7.113, "outcome": "ZnF₂ leaves", "after_fs": 243, "steps_calculated": 87, "highest_rise_of_the_group's_centre_Å": 4.76, "binding_that_remains_eV": 0.37, "spare_eV": 0.14, "drift_of_the_total_energy_%_of_the_kick": 3.6}, {"kick_eV": 7.729, "outcome": "ZnF₂ leaves", "after_fs": 197, "steps_calculated": 75, "highest_rise_of_the_group's_centre_Å": 4.59, "kinetic_energy_along_the_normal_eV": 1.33, "binding_that_remains_eV": 0.4, "spare_eV": 0.78, "drift_of_the_total_energy_%_of_the_kick": 2.8}, {"kick_eV": 12.72, "outcome": "ZnF₂ leaves", "after_fs": 124, "steps_calculated": 68, "highest_rise_of_the_group's_centre_Å": 4.95, "kinetic_energy_along_the_normal_eV": 5.49, "binding_that_remains_eV": 0.12, "spare_eV": 5.22, "drift_of_the_total_energy_%_of_the_kick": 1.5}], "the_slowest_flight_that_left": {"about": "In r²SCAN, after the kick of 7.113 eV. The rise, the kinetic energy and the pull are along the normal, for the centre of mass of the kicked atoms with any ligands that hung on them, less any that have broken away. Their moment is that within the PAW spheres, which hold only part of it.", "columns": ["fs", "rise_Å", "kinetic_energy_eV", "the_cell's_potential_energy_eV", "pull_back_eV_per_Å", "moment_μB"], "rows": [[14.32, 0.56, 6.12, 0.92, 2.67, 0.0], [28.79, 1.07, 4.79, 1.91, 2.57, 0.0], [44.3, 1.55, 3.6, 2.69, 2.47, 0.0], [61.71, 2.01, 2.49, 3.52, 2.34, 0.0], [85.71, 2.52, 1.78, 4.35, -0.01, 0.0], [112.61, 3.03, 1.17, 4.45, 1.91, 0.0], [147.83, 3.53, 0.76, 4.08, 0.6, 0.0], [188.89, 4.04, 0.65, 5.12, -0.03, 0.0], [227.89, 4.54, 0.86, 5.09, -0.44, 0.0]], "hardest_pull_eV_per_Å": 2.72, "at_a_rise_of_Å": 0.65, "as_ZnF₂_comes_clear": {"angle_from_the_normal_deg": 30, "kinetic_energy_of_its_sideways_motion_eV": 0.22, "kinetic_energy_of_its_rotation_and_vibration_eV": 0.74, "kinetic_energy_of_the_slab_eV": 0.88, "largest_move_of_an_atom_of_the_slab_Å": 1.23}}, "tests_of_the_method": {"The frozen removal energy in r²SCAN on a shifted 2×2 mesh": {"eV": 8.9, "difference_eV": 0.02, "difference_%": 0.2}}, "structure": {"about": "In Å, with atoms counted from 0.", "cell": [[10.829, 0.0, 0.0], [0.318, 10.751, 0.0], [0.0, 0.0, 25.3]], "symbols": ["O", "O", "Zn", "Zn", "O", "In", "In", "O", "O", "O", "Zn", "O", "O", "In", "Ga", "Ga", "O", "O", "O", "O", "O", "Zn", "O", "In", "In", "O", "O", "O", "O", "In", "O", "In", "Zn", "O", "Ga", "Zn", "In", "O", "Zn", "O", "O", "H", "H", "O", "H", "H", "O", "H", "H", "In", "O", "O", "O", "O", "Ga", "O", "O", "Zn", "O", "O", "Ga", "O", "O", "Ga", "Ga", "In", "Zn", "Zn", "In", "In", "Ga", "O", "Ga", "O", "Zn", "Zn", "O", "Ga", "Ga", "Ga", "F", "O", "F", "O", "O", "F", "F", "F", "F", "F", "F", "F", "F", "F", "O", "F", "F", "F", "F", "F", "F", "F"], "positions": [[8.868, 9.608, 3.05], [4.489, 2.702, 5.114], [3.717, 7.121, 3.902], [6.086, 3.032, 4.03], [6.423, 4.947, 3.963], [3.377, 4.463, 5.578], [2.622, 1.39, 5.402], [1.716, 3.176, 5.243], [3.888, 10.652, 4.162], [0.259, 7.92, 5.051], [0.766, 6.134, 4.088], [2.601, 5.678, 4.016], [10.501, 5.272, 5.447], [7.698, 0.346, 4.124], [4.83, 9.322, 5.173], [9.493, 8.29, 4.071], [5.386, 7.717, 4.442], [3.435, 8.628, 6.243], [8.09, 4.944, 6.619], [6.345, 10.305, 5.376], [8.415, 7.617, 5.45], [1.709, 9.127, 5.236], [9.246, 10.39, 5.787], [6.727, 6.307, 5.645], [10.23, 7.105, 6.838], [7.258, 2.042, 5.269], [2.184, 5.177, 7.183], [3.678, 0.929, 7.12], [9.913, 2.411, 6.734], [0.573, 3.853, 6.89], [4.987, 5.459, 6.582], [7.68, 9.351, 6.783], [4.381, 7.154, 7.381], [0.994, 0.127, 5.881], [10.218, 0.599, 6.681], [8.079, 2.971, 6.749], [5.629, 1.426, 6.6], [6.286, 7.765, 7.385], [2.419, 8.978, 7.968], [6.467, 2.804, 7.964], [10.09, 6.826, 2.95], [9.985, 6.903, 2.0], [9.552, 5.044, 5.396], [6.706, 1.677, 2.732], [6.159, 1.301, 2.038], [6.772, 5.285, 3.134], [2.513, 8.651, 3.381], [1.832, 8.44, 2.737], [3.297, 10.146, 3.561], [1.726, 5.959, 9.092], [0.676, 8.154, 8.096], [3.267, 7.365, 8.98], [10.443, 5.457, 8.191], [7.181, 5.729, 9.182], [10.307, 9.153, 9.197], [8.822, 8.255, 8.331], [6.605, 0.145, 8.027], [5.821, 4.598, 8.203], [2.531, 10.351, 9.29], [1.249, 2.38, 8.345], [2.636, 1.209, 8.615], [10.063, 0.092, 8.41], [8.898, 3.442, 9.582], [8.702, 4.95, 8.517], [7.15, 7.599, 9.176], [6.605, 1.418, 9.67], [4.006, 7.935, 10.822], [9.642, 0.412, 12.146], [2.166, 2.756, 11.603], [10.315, 1.912, 9.447], [5.365, 4.551, 11.413], [7.773, 7.911, 10.936], [8.146, 3.764, 11.439], [1.51, 4.511, 10.594], [0.368, 8.345, 12.37], [1.801, 10.491, 11.137], [10.685, 9.565, 10.902], [8.133, 6.573, 12.251], [6.892, 9.16, 12.05], [11.229, 5.282, 11.895], [5.255, -2.279, 9.709], [6.453, 3.043, 10.914], [11.233, 6.865, 10.565], [9.403, 5.182, 11.754], [6.96, 5.109, 12.216], [8.224, 10.222, 12.78], [5.079, 8.909, 12.25], [11.781, 3.827, 13.017], [11.966, 6.571, 12.987], [3.622, 2.109, 9.905], [7.086, 7.757, 13.379], [4.497, 6.216, 11.651], [2.387, 8.655, 11.669], [8.891, 2.38, 12.439], [11.297, 1.498, 11.192], [4.549, 4.677, 9.668], [0.393, 10.138, 13.284], [2.801, 0.887, 12.202], [8.852, 11.63, 10.374], [6.051, -0.078, 11.017], [9.564, 7.467, 13.074], [3.985, 3.641, 12.281]], "held_atoms": [0, 1, 2, 3, 4, 5, 6, 7, 8, 9, 10, 11, 12, 13, 14, 15, 16, 17, 18, 19, 20, 21, 22, 23, 24, 25, 26, 27, 28, 29, 30, 31, 32, 33, 34, 35, 36, 37, 38, 39, 40, 41, 42, 43, 44, 45, 46, 47, 48], "kicked_atoms": [74, 100], "direction_of_the_kick": [0, 0, 1], "moves_of_over_0.2_Å_by_the_end_of_the_trial_at_7.113_eV": {"In 65": [-0.31, -0.1, 0.0], "Zn 66": [0.13, -0.15, 0.0], "Zn 67": [-0.11, 0.19, -0.21], "In 68": [-0.21, 0.15, 0.27], "O 73": [-0.11, 0.09, 0.22], "Zn 74": [-0.98, -0.89, 4.58], "O 76": [0.05, 0.22, 0.1], "Ga 77": [0.07, -0.11, -0.21], "Ga 78": [0.45, 0.0, 0.12], "Ga 79": [-0.07, 0.21, 0.18], "F 82": [0.31, 0.12, 0.24], "F 85": [0.31, 0.1, 0.18], "F 86": [0.67, -0.4, 0.43], "F 87": [0.06, 0.25, 0.29], "F 88": [-1.05, -0.03, 0.64], "F 89": [0.62, -0.35, -0.29], "F 90": [1.13, -0.06, 0.02], "F 92": [0.5, 0.2, 0.02], "F 93": [-0.15, 0.0, 0.15], "O 94": [-0.13, 0.15, 0.08], "F 96": [-0.23, -1.16, 3.31], "F 98": [-0.15, 0.12, -0.13], "F 99": [0.17, -0.13, 0.19], "F 100": [0.48, -0.98, 5.39]}}, "run_times": ["r²SCAN relaxation in VASP (102 atoms): 1,001 s on 32 vCPUs (AMD EPYC).", "single point in VASP (r²SCAN), 8 runs (99 to 102 atoms): 208 to 781 s each on 32 vCPUs (AMD EPYC, Intel Xeon).", "single points of a free atom or molecule in VASP, in several spin states (r²SCAN), 5 runs (2 to 3 atoms): 58 to 112 s each on 16 vCPUs (AMD EPYC, Intel Xeon).", "a leg of a r²SCAN trajectory in VASP, 8 runs (102 atoms): 721 to 5,014 s each on 32 vCPUs (AMD EPYC).", "single points in VASP (r²SCAN, r²SCAN+rVV10, PBEsol, RPBE), 2 runs (100 to 102 atoms): 208 to 589 s each on 32 vCPUs (AMD EPYC, Intel Xeon).", "single points of a free atom or molecule in VASP, in several spin states (r²SCAN, r²SCAN+rVV10, PBEsol, RPBE) (2 atoms): 85 s on 16 vCPUs (Intel Xeon).", "r²SCAN single point in VASP, with Bader's charges by critic2 (102 atoms): 136 s on 32 vCPUs (AMD EPYC).", "single points in VASP (r²SCAN, HSE06), 2 runs (100 to 102 atoms): 1,481 to 2,699 s each on 32 vCPUs (AMD EPYC).", "single points of a free atom or molecule in VASP, in several spin states (r²SCAN, HSE06) (2 atoms): 102 s on 16 vCPUs (AMD EPYC)."]}